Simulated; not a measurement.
{"formula": "PdSeO3", "space_group": "C2/m", "property": "doping limits", "method": {"name": "r²SCAN+rVV10 supercells of the charged native defects, at one k-point, corrected for their size, and set against HSE06's band edges", "program": "VASP 6.6.1, with our DFT code for the band edges and the permittivity, and pydefect 0.10.1 for the correction", "known_error": "Where two crystals' limits differed by 0.75 eV or more, the one with the lower value had reached the higher measured carrier density in 26 of 26 p-type pairs, mostly against three oxides, and 36 of 47 n-type ones, and in wide gaps the limits can be too hopeful by 0.7 eV or more."}, "notes": ["The limits are from vacancies of Pd, Se and O; the vacancy of a whole SeO₃ ion; interstitial Pd, Se and O; the antisites O on Pd, O on Se, Pd on O, Se on O, Se on Pd and Pd on Se. Net charges are in brackets, with any spin. With its electrons paired, each is taken at its usual charges, or, if it has none, at growing charges of both signs, up to one that is too great for it, and beyond 4 only as far as its ions' full charges lead. Unpaired electrons are tried where one of those states has a level for them. A listed state needn't be the defect's stable one anywhere in the gap, and at a high charge may include carriers that the host traps beside it. No molecular ion was calculated as an interstitial. The supercell has 50 atoms, and its images lie 9.7 Å apart. There, at one mean-value k-point, away from Γ, VASP relaxed 94 defect structures with PBEsol, and then, with r²SCAN+rVV10, each defect's best at each charge that it held. A relaxation stops, often at its first step in the second functional, once it is predicted to gain under 4 meV more in the first or 8 meV in the second, and that gain is counted. One that runs out of steps may have up to 50 meV left. The size correction (after Kumagai and Oba) uses a static permittivity of 5.1 to 7.6 by axis.", "A limit is the Fermi level at which the first of these native defects costs nothing, and says nothing of whether a dopant dissolves or is shallow."], "caution": "Some of these results are doubtful; see the notes after them.", "values": {"host_band_gap_eV": 2.19, "p_type_limit_above_valence_band_eV": -0.21, "n_type_limit_below_conduction_band_eV": -0.06, "growth_for_these_limits": "the one that needs the least gas"}, "structure": {"cell": {"a": 6.582, "b": 7.082, "c": 7.017, "beta": 117.35}, "sites": [["Pd", "4e", 0.25, 0.25, 0], ["Se", "4i", 0.1691, 0, 0.3556], ["O", "4i", 0.1136, 0, 0.8655], ["O", "8j", 0.2244, 0.3083, 0.7096]], "relaxed_in": "r²SCAN+rVV10", "starting_structure": "a calculated one from the Materials Project"}, "ground_state": {"method": "r²SCAN+rVV10", "program": "our DFT code", "energy_above_hull_meV_per_atom": 7, "magnetic_order": "none"}, "notes_on_the_results": {"notes": ["Aligned by the mean electrostatic potential, HSE06's valence-band top lies 0.85 eV below r²SCAN+rVV10's, and its conduction-band bottom 0.64 eV above r²SCAN+rVV10's, whose gap is 0.70 eV with the supercell's settings. The chemical potentials are bounded by the crystal's competing phases, calculated in our DFT code with r²SCAN+rVV10 at 0 K, and by O₂ at 1000 K and 1 bar, with free energies from CODATA and the NIST-JANAF tables. Any lower form of its own formula is ignored. These energies put the crystal 7 meV per atom above its competing phases of other formulas, which is within the functional's error, so it is taken as level with them, which narrows the chemical potentials' range or fixes them.", "p-type limit: −0.21 eV, counted from the valence-band top into the gap, and so inside the band. Only with the Fermi level there would interstitial Se (2+) cost nothing. By HSE06's edges that is too near the edge to tell whether p-type doping is hindered. This is with chemical potentials, counted from the elements at 0 K, of −0.30 eV for Pd, −0.46 eV for Se and −0.92 eV for O, in equilibrium with solid PdO from the Materials Project, solid PdSe₂O₅ from the Materials Project and solid PdSe from the Materials Project. By these energies the crystal can't form from O₂ at 1000 K and 1 bar (−1.10 eV for O), so the growth that needs the least of that gas is taken, whether or not it is the best. For p-type doping it is usually the worst.", "In that growth, with the Fermi level at the valence-band top, the formation energies, in the order in which the donors would pin it, are 0.42 eV for interstitial Se (2+), 0.87 eV for interstitial Pd (2+), 1.65 eV for Pd on O (2+), 0.91 eV for interstitial Pd (+, spin 1/2), 2.92 eV for Se on O (3+, spin 1/2), 1.20 eV for Se on O (+, spin 1/2), 2.46 eV for Se on Pd (2+), 2.88 eV for Se on O (2+), 1.61 eV for Se on Pd (+, spin 1/2), 6.46 eV for Se on O (4+), 1.64 eV for interstitial Se (+, spin 3/2), 2.10 eV for Pd on O (+, spin 1/2) and 5.57 eV for the SeO₃ vacancy (2+). Where a defect costs more at a greater charge, by these energies it never takes that charge with the Fermi level in the gap. Interstitial Se (2+) has 4 Pd at 2.54 Å and 5 O at 2.56 to 3.09 Å.", "n-type limit: −0.06 eV, counted from the conduction-band bottom into the gap, and so inside the band. Only with the Fermi level there would the Pd vacancy (2−) cost nothing. By HSE06's edges that is too near the edge to tell whether n-type doping is hindered. This is in the same growth.", "In that growth, with the Fermi level at the conduction-band bottom, the formation energies, in the order in which the acceptors would pin it, are 0.12 eV for the Pd vacancy (2−), 2.38 eV for Pd on Se (2−), 2.50 eV for O on Pd (2−), 3.18 eV for Se on O (2−), 3.42 eV for interstitial O (2−), 3.59 eV for O on Se (2−), 2.09 eV for interstitial O (−, spin 1/2), 2.25 eV for Pd on Se (−, spin 1/2), 2.31 eV for Se on O (−, spin 1/2) and 3.52 eV for O on Se (−, spin 1/2). Where a defect costs more at a greater charge, by these energies it never takes that charge with the Fermi level in the gap. For the Se vacancy (4−) there is only a rough estimate from PBEsol, by which it would pin the Fermi level later. Around the Pd vacancy (2−), its 4 nearest O (at first 2.01 Å away) move by up to 0.2 Å outwards.", "The O vacancy (2+), the O vacancy (+), the SeO₃ vacancy (+), interstitial Se (6+), interstitial Se (4+), interstitial Se (3+), interstitial Se (5+), O on Pd (2+), O on Pd (+), O on Se (2+), O on Se (+), Pd on O (4+), Pd on O (3+), Se on O (6+), Se on O (5+), Se on Pd (4+) and Se on Pd (3+) are left out, since each doesn't hold that charge here, and takes electrons from the valence band or from distant atoms. O on Pd (4−), O on Pd (3−), O on Se (4−), O on Se (3−), Pd on O (2−), Pd on O (−), Se on O (4−) and Se on O (3−) are left out, since each doesn't hold that charge here, and gives electrons to the conduction band or to distant atoms. Whether a defect holds a charge was tested only in PBEsol or r²SCAN, so a state that is left out might be held with the Fermi level between r²SCAN's band edge and HSE06's. Both limits lie beyond r²SCAN's own band edges, so such a state could pin the Fermi level sooner. A hole or an electron in a wide orbital that is made of a band's own states is taken to move with that band's edge from r²SCAN to HSE06. The formation energies above include that change, which is 1.71 eV for the SeO₃ vacancy (2+), 1.71 eV for Se on O (2+), 3.41 eV for Se on O (4+), 0.85 eV for Se on O (3+, spin 1/2), 1.71 eV for Se on Pd (2+), 0.85 eV for Se on Pd (+, spin 1/2), 1.28 eV for interstitial O (2−), 1.28 eV for Se on O (2−) and 0.64 eV for Se on O (−, spin 1/2).", "The remaining notes are on the crystal's structure and ground state.", "In our tests on compounds of Rh, Ir, Pd, Pt or Au with oxygen or a halogen, so narrow a gap in r²SCAN+rVV10 was typically 45 to 65% narrower than HSE06's, which may itself be too wide."]}, "run_times": {"this_property": ["Our DFT code, r²SCAN single point, 2 runs (10 atoms): 7 s (64 k-points) and 10 s (288 k-points) on 4 vCPUs (AMD EPYC).", "Our DFT code, r²SCAN single point with band energies (10 atoms, 144 k-points, bands at 258 k-points): 8 s on 16 vCPUs (AMD EPYC).", "Our DFT code, r²SCAN single point with band energies, 2 runs (10 atoms, 144 k-points): 7 s (bands at 22 k-points) and 11 s (bands at 4 k-points) on 4 vCPUs.", "Our DFT code, HSE06 single point with band energies (10 atoms, 128 k-points, bands at 2 k-points): 52 s on 16 vCPUs (AMD EPYC).", "Our DFT code, r²SCAN DFPT Γ-point phonons, permittivity and Born charges with their ground state (10 atoms, 288 k-points, further k-points of its own for the field's response): 3.7 min on 16 vCPUs (Intel Xeon).", "pydefect, finite-size charge corrections, 118 runs: 2 to 4 s each on 4 vCPUs, summing to 4.8 min.", "Its runs, timed or not, include those on the perfect crystal, and any on an element, but not those behind its hull of competing phases."]}}